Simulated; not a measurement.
{"formula": "Cu2ScGaO4", "space_group": "P-3m1", "property": "point defect", "of": {"defect": "O vacancy", "site": ["O", "2d", "1/3", "2/3", 0.4154]}, "method": {"name": "r²SCAN supercell at one k-point, searched from several starting structures in PBEsol, corrected for its size, and set against HSE06's band edges", "program": "VASP 6.6.1, with our DFT code for the band edges and the permittivity, and pydefect 0.10.1 for the correction", "known_error": "Seven anion vacancies' levels were 0.6 eV from measured ones on average; formation energies were 0.5 eV off for Schottky and Frenkel pairs, nearly all in halides, and a like calculation of neutral oxygen vacancies was 0.8 eV off."}, "notes": ["O₂ is taken as no richer than at 1000 K and 1 bar, and all else is at 0 K.", "The remaining notes are on the crystal's structure and ground state.", "r²SCAN binds monovalent Cu in oxides too weakly against divalent Cu and the metal, by about 0.1 eV for each Cu atom in our test against measurement. So it makes Cu₂O unstable against CuO and Cu, though the real one is stable.", "r²SCAN puts Cu's and Ag's filled d levels too high, so such a compound's gap is typically 0.8 to 1.5 eV too narrow, and can close."], "caution": "Some of these results are doubtful; see the notes after them.", "structure": {"cell": {"a": 3.092, "c": 11.411}, "sites": [["Cu", "2d", "1/3", "2/3", 0.2538], ["Sc", "1a", 0, 0, 0], ["Ga", "1b", 0, 0, 0.5], ["O", "2d", "1/3", "2/3", 0.0937], ["O", "2d", "1/3", "2/3", 0.4154]], "relaxed_in": "r²SCAN", "starting_structure": "a calculated one from the Open Quantum Materials Database"}, "values": {"host_band_gap_eV": 2.52, "stable_charges": [2, 1, 0], "further_charges_may_be_stable": true, "transition_levels": [{"charges": "+2/+1", "above_valence_band_eV": 0.48, "below_conduction_band_eV": 2.04}, {"charges": "+1/0", "above_valence_band_eV": 0.76, "below_conduction_band_eV": 1.76}], "formation_energy_with_fermi_level_at_valence_band_top_eV": {"+2": 2.04, "+1": 2.52, "0": 3.28}, "formation_energy_with_fermi_level_in_mid_gap_eV": 3.28, "growth_for_these_energies": {"favours_the_defect": "most", "chemical_potentials_from_elements_at_0_K_eV": {"O": -1.54}, "in_equilibrium_with": ["the phases into which the crystal would decompose, in its place", "elemental Cu", "solid CuO from the Materials Project"]}, "unpaired_electrons": {"+2": 0, "+1": 1, "0": 0}, "capture_of_a_carrier": {"charge_before": 1, "captures": "electron", "zero_phonon_line_eV": 1.76, "relaxation_energy_eV": 0.56, "mean_phonon_energy_meV": 35, "huang_rhys_factor": 16.0, "classical_barrier_to_nonradiative_capture_eV": 0.64, "emission_peak_if_radiative_eV": 1.2, "emission_width_at_300_K_eV": 0.43}}, "ground_state": {"method": "r²SCAN", "program": "our DFT code", "energy_above_hull_meV_per_atom": 38, "magnetic_order": "none"}, "notes_on_the_results": {"notes": ["Charges from +2 to 0 were calculated, in a supercell of 96 atoms whose images lie 10.7 Å apart. There, at one mean-value k-point, away from Γ, VASP relaxed eight defect structures with PBEsol, and then, with r²SCAN, the best at each charge that the defect held. A relaxation stops, often at its first step in the second functional, once it is predicted to gain under 4 meV more in the first or 8 meV in the second, and that gain is counted. One that runs out of steps may have up to 50 meV left. The size correction (after Kumagai and Oba) uses a static permittivity of 7.4 to 13.1 by axis. Of two sites it is on the one that is lowest at a charge of +2, by 0.37 eV in PBEsol. Its other charges were started only there, and on another site its levels may differ.", "Aligned by the mean electrostatic potential, HSE06's valence-band top lies 0.76 eV below r²SCAN's, and its conduction-band bottom 0.35 eV above r²SCAN's, whose gap is 1.41 eV with the supercell's settings. Unless it is said below, a deep level stays put while those edges move, so its depth changes by that edge's shift.", "At a charge of +2, its nearest Cu (at first 1.84 Å away) moves about 0.05 Å outwards, and its 3 nearest Ga (at first 2.03 Å away) move about 0.2 Å outwards. At a charge of +1, with one unpaired electron and 47% of the atoms' spin on seven Cu, its nearest Cu (at first 1.84 Å away) moves about 0.15 Å inwards, and its 3 nearest Ga (at first 2.03 Å away) move about 0.1 Å outwards. At a charge of 0, its nearest Cu (at first 1.84 Å away) moves about 0.4 Å inwards, and its 3 nearest Ga (at first 2.03 Å away) move about 0.05 Å inwards.", "These energies put the crystal 38 meV per atom above its competing phases of other formulas, so it is taken as level with them, which narrows the chemical potentials' range or fixes them.", "At a charge of +1 the defect can capture an electron from the conduction-band bottom, which frees 1.76 eV. The atoms then move, by 4.0 amu^½ Å in mass-weighted distance, and give 0.56 eV to phonons, so the emission peaks at 1.20 eV. Of that relaxation, 0.16 eV is the correction for the cell's size, mostly for the ions' polarisation beyond it. The motion and its forces are only those within the cell. By the forces that set off that motion, the phonons' mean energy is 35 meV, and so the Huang–Rhys factor is 16. That makes the band 0.33 eV wide at half its height in the cold, and 0.43 eV at 300 K. The two states' parabolas cross 0.64 eV up, which is the classical barrier to capture without light. Any error in HSE06's gap passes into these energies. Stiff modes rule the phonons' mean energy, so the Huang–Rhys factor is a lower bound. In our tests in GaN, this method's emission peaks were 0.15 to 0.9 eV too low.", "No run was made at a negative charge, since the search stops where PBEsol shows no level of the defect's own for more electrons, so such a state isn't ruled out.", "The level (+2/+1) lies inside r²SCAN's own valence band, and would leave the gap if it moved with that edge to HSE06's. HSE06 often makes so wide a gap too narrow, by a few tenths of an eV or, in the widest, by over 2 eV, so levels may lie further from one edge or both than is given, and one just inside the true gap may be missed. The edges' error also passes into the formation energies of charged states, and of those with a shallow or localised carrier."]}, "run_times": {"this_property": ["Our DFT code, r²SCAN single point (8 atoms, 144 k-points): 5 s on 4 vCPUs (AMD EPYC).", "Our DFT code, HSE06 single point with band energies (8 atoms, 225 k-points, bands at 3 k-points): 69 s on 16 vCPUs (AMD EPYC).", "Our DFT code, r²SCAN single point with band energies (8 atoms, 225 k-points, bands at 4 k-points): 9 s on 4 vCPUs (AMD EPYC).", "Our DFT code, r²SCAN DFPT Γ-point phonons, permittivity and Born charges with their ground state (8 atoms, 225 k-points, further k-points of its own for the field's response): 17 s on 16 vCPUs (AMD EPYC).", "pydefect, finite-size charge corrections, 8 runs: 2 to 3 s each on 4 vCPUs, summing to 19 s.", "Its runs, timed or not, include those on the perfect crystal, and any on an element, but not those behind its hull of competing phases."]}}